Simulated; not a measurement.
{"formula": "CaSe", "space_group": "Fm-3m", "property": "effective masses", "method": {"name": "r²SCAN+rVV10 without spin–orbit coupling or phonons, as the bare bands' conductivity masses, averaged over each edge's carriers at 300 K", "program": "The DFT code and BoltzTraP2 26.3.1", "known_error": "In our tests against HSE06 with spin–orbit coupling, r²SCAN's mean masses were 8% off for the electrons of 12 semiconductors and 13% off for the holes of nine, which were mostly too light."}, "notes": ["The distance to the next band is the least at one k-point, among the states within 0.1 eV of the edge.", "Spin–orbit coupling splits a degenerate valence top, and in our tests on nine cubic crystals made the holes' density-of-states mass 1.8 times lighter.", "The remaining notes are on the crystal's structure and ground state.", "The gap in r²SCAN+rVV10 is typically 20 to 30% too narrow, by our tests."], "structure": {"cell": {"a": 5.909}, "sites": [["Ca", "4a", 0, 0, 0], ["Se", "4b", 0.5, 0.5, 0.5]], "relaxed_in": "r²SCAN+rVV10", "starting_structure": "a measured one from the Crystallography Open Database"}, "values": {"electron_mass_mₑ": 0.4, "electron_density_of_states_mass_mₑ": 1.0, "effective_density_of_conduction_states_at_300_K_per_cm3": 2.6e+19, "conduction_bottom_at": "X", "distance_to_the_next_conduction_band_eV": 3.02, "hole_mass_mₑ": 0.75, "hole_density_of_states_mass_mₑ": 1.4, "effective_density_of_valence_states_at_300_K_per_cm3": 4.4e+19, "valence_top_at": "Γ", "distance_to_the_next_valence_band_eV": 0.0}, "ground_state": {"method": "r²SCAN+rVV10", "program": "dft", "energy_above_hull_meV_per_atom": 0, "magnetic_order": "none"}, "notes_on_the_results": {"notes": ["Three bands meet at the valence top."]}, "run_times": {"this_property": ["r²SCAN+rVV10 single point with band energies, 6 runs (2 atoms, 6×6×6 k-mesh): from 4 s (bands at 96 k-points) to 9 s (bands at 320 k-points) on 4 vCPUs (Intel Xeon), summing to 34 s.", "BoltzTraP2, band interpolation and Boltzmann transport (2 atoms, 4 bands, 336 irreducible k-points): 35 s on 4 vCPUs (AMD EPYC).", "Together these used 4.6 vCPU-minutes."]}}